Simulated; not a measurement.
{"formula": "TiVMoO6", "space_group": "P4_2nm", "property": "band gap and magnetic moments under pressure", "method": {"name": "r²SCAN+U (U = 1.4 eV on Ti, 1 eV on V and 2.7 eV on Mo), from cells of slightly less and more volume with the shape and atoms relaxed, at 0 K", "program": "dft", "known_error": "In our tests of r²SCAN on nine mostly stiff crystals without moments, the gap's dE/d ln V was on average 1.0 eV from the measured one and its dE/dP 7 meV per GPa, though a soft crystal's error per GPa can be many times that, and those tests say nothing of a magnet's slopes."}, "notes": ["The remaining notes are on the crystal's structure and ground state.", "The gap in r²SCAN+U may be too narrow, but a U on Mo or W can also open a gap in a crystal that is really a metal.", "r²SCAN+U can choose the wrong magnetic order, or give one to a crystal that really has none."], "caution": "Some of these results are doubtful; see the notes after them.", "values": {"gap_slope_with_pressure_meV_per_GPa": -17.1, "gap_slope_with_log_volume_eV": 4.0, "least_direct_gap_slope_with_log_volume_eV": 3.57, "log_moment_slope_with_log_volume": 0.34, "hydrostatic_bulk_modulus_GPa": 234}, "structure": {"cell": {"a": 4.593, "c": 9.11}, "sites": [["Ti", "2a", 0, 0, 0], ["V", "2a", 0, 0, 0.3391], ["Mo", "2a", 0, 0, 0.6692], ["O", "4c", 0.1965, 0.1965, 0.8437], ["O", "4c", 0.2014, 0.2014, 0.5073], ["O", "4c", 0.2053, 0.2053, 0.1731]], "relaxed_in": "r²SCAN+U (U = 1.4 eV on Ti, 1 eV on V and 2.7 eV on Mo)", "starting_structure": "a calculated one from the Alexandria database"}, "ground_state": {"method": "r²SCAN+U", "program": "dft", "energy_above_hull_meV_per_atom": 29, "band_gap_eV": 0.64, "magnetic_order": "antiferromagnetic"}, "notes_on_the_results": {"notes": ["With 2% less and more volume (steps of 0.02 in ln V), and the shape and atoms relaxed, in the same magnetic order, the pressure changes by +4.90 and −4.45 GPa, which is a bulk modulus of 234 GPa. Each 1% of volume changes a by 0.34% and c by 0.32%.", "The r²SCAN+U gap changes by −80 meV when squeezed and by +80 meV when stretched, so dE/d ln V is 4.00 eV and dE/dP is −17.1 meV per GPa.", "The least direct gap changes by −72 meV when squeezed and by +71 meV when stretched, so its dE/d ln V is 3.57 eV and its dE/dP is −15.3 meV per GPa.", "The integral of the spin density's size, which is 0.36 μB per atom, changes by −0.66% when squeezed and by +0.70% when stretched, so d ln m/d ln V is 0.34.", "Its elastic constants didn't settle whether the structure is mechanically stable, and these results are for it with its symmetry kept."]}, "run_times": {"this_property": ["r²SCAN+U relaxation in a fixed cell, 5 runs (18 atoms, 192 k-points, spin-polarised): from 21 s (1 step) to 89 s (5 steps) on 16 vCPUs, summing to 4.2 min.", "r²SCAN+U single point with band energies, 3 runs (18 atoms, 192 k-points, bands at 45 k-points, spin-polarised): 22 to 61 s each on 16 vCPUs, summing to 1.8 min.", "Together these used 96 vCPU-minutes."]}}